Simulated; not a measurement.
{"formula": "Na3Mn2PuSe6", "space_group": "C2/m", "property": "electric field gradients and quadrupole couplings", "method": {"name": "r²SCAN", "program": "dft", "known_error": "In our tests on 74 crystals, none a known magnet or with a U, 83 quadrupole couplings lay typically 10% from the measured ones, but small ones can be far off, and in four salts with nearly degenerate d orbitals Fe's Mössbauer splittings were mostly 1.6 to 3 times too large."}, "notes": ["The gradients are for atoms at rest. Vzz is the tensor's principal value of largest size. A coupling is the size of eQVzz/h, for the isotope's tabulated quadrupole moment Q (Stone, IAEA, INDC(NDS)-0833, 2021). A site's number counts its element's sites in the structure's order.", "Spin–orbit coupling is left out, which can move the gradients at and beside Pu. In our tests it moved some heavy elements' by next to nothing, and Bi's in Bi₂Se₃ by over half.", "The gradients are those of the magnetic state, whose order, uneven filling of the orbitals or slight distortion can give a site a gradient or an asymmetry that the structure's symmetry forbids. Where it makes a site's atoms differ, the largest is given. An NQR line leaves out the hyperfine field of that order, which would split it.", "The remaining notes are on the crystal's structure and ground state.", "A partly filled 5f shell has several states in r²SCAN, and a calculation can end in one that is up to 0.1 eV per atom above the lowest, with another gap and another ranking of the magnetic orders.", "r²SCAN puts the filled 5f levels of plutonium too high and the empty ones too low, which can close a gap, and then makes its magnetic order unreliable.", "Without a U, r²SCAN can turn an insulating sulfide or selenide with moments into a metal, as r²SCAN did GaV₄S₈ in our tests, though most such metals had no gap in HSE06 either.", "r²SCAN can give a metal moments that are too large, or that the real one lacks, and can choose the wrong order."], "caution": "Some of these results are doubtful; see the notes after them.", "values": {"sites": {"Na1": {"Vzz_1e21_V_per_m2": -0.53, "asymmetry": 0.1, "Vzz_axis": "at 17° to its shortest bond (to Se)", "isotope": "23Na", "quadrupole_coupling_size_MHz": 1.34, "highest_NQR_line_MHz": 0.672}, "Na2": {"Vzz_1e21_V_per_m2": 0.38, "asymmetry": 0.95, "Vzz_axis": "at 81° to its shortest bond (to Se)", "isotope": "23Na", "quadrupole_coupling_size_MHz": 0.954, "highest_NQR_line_MHz": 0.544}, "Mn": {"Vzz_1e21_V_per_m2": 0.23, "asymmetry": 0.16, "isotope": "55Mn", "quadrupole_coupling_size_MHz": 1.8, "highest_NQR_line_MHz": 0.537}, "Pu": {"Vzz_1e21_V_per_m2": null}, "Se1": {"Vzz_1e21_V_per_m2": 9.51, "asymmetry": 0.94}, "Se2": {"Vzz_1e21_V_per_m2": 11.0, "asymmetry": 0.65}}}, "structure": {"cell": {"a": 6.734, "b": 11.974, "c": 7.287, "beta": 107.98}, "sites": [["Na", "2a", 0, 0, 0], ["Na", "4g", 0, 0.3364, 0], ["Mn", "4h", 0, 0.1654, 0.5], ["Pu", "2d", 0, 0.5, 0.5], ["Se", "4i", 0.2271, 0, 0.7224], ["Se", "8j", 0.2526, 0.3251, 0.716]], "relaxed_in": "r²SCAN", "starting_structure": "a calculated one from the Alexandria database"}, "ground_state": {"method": "r²SCAN", "program": "dft", "energy_above_hull_meV_per_atom": 13, "magnetic_order": "ferromagnetic"}, "notes_on_the_results": {"notes": ["In 10²¹ V/m², Vzz comes out as +12.7 (asymmetry 0.54) at Pu. That isn't given as a value, since the f shell may be partly filled, and this calculation can't be relied on for which of its orbitals are filled.", "At Mn, Se1 and Se2, a coarser mesh of k-points may change the gradient by up to a quarter, or by 0.04 × 10²¹ V/m² where it is small.", "Where the asymmetry is near 1, Vzz's sign and axis say little.", "The remaining notes are on the crystal's structure and ground state.", "The ground state's moments on plutonium are the spins alone, without the orbital moments that spin–orbit coupling brings. The real moments on plutonium, and their order, may be quite different, or they may vanish."]}, "run_times": {"this_property": ["r²SCAN single point with electric field gradients, 2 runs (12 atoms, spin-polarised): 2.9 min (360 k-points) and 5.8 min (800 k-points) on 16 vCPUs (Intel Xeon)."]}}